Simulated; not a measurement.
{"formula": "Cu2MgSiTe3S", "space_group": "Cm", "property": "surface energy and band edges", "of": {"face": "(1 1 -1)", "terminations": ["Cu, with Te at 0.41 Å beneath it as cut", "Te, with Si at 0.58 Å beneath it as cut"]}, "method": {"name": "r²SCAN+rVV10 on a slab, with HSE06 for the band edges that are marked so", "program": "dft", "known_error": "In our tests on ten faces, ionisation energies were on average 0.4 eV off in HSE06 and 0.8 in r²SCAN, and up to 1.1 and 1.7 too low (MgO), and seven faces' affinities 0.3 and 0.4 eV off on average, and up to 0.9 and 1.2; the surface energy is untested."}, "notes": ["The band edges are the crystal's own, and leave out the face's states in the gap, which either side may hold.", "The cut breaks 5.3 Cu–Te (2.56 to 2.59 Å), 2.6 Mg–Te (2.82 Å) and 2.6 Si–Te (2.52 Å) bonds per nm², for the two new faces together.", "The slab's two sides differ, so its energy and stress are their means, and any pair of numbers is in the order of the terminations.", "The slab is bare and stoichiometric. A learned potential (PET-OMat) chose its cut and starting positions, from which r²SCAN+rVV10 relaxed it, with its middle held. A reconstruction may have been missed.", "The values leave out spin–orbit coupling.", "The remaining notes are on the crystal's structure and ground state.", "r²SCAN+rVV10 puts Cu's and Ag's filled d levels too high, so such a compound's gap is typically 0.6 to 1.1 eV too narrow, and can close."], "caution": "Some of these results are doubtful; see the notes after them.", "structure": {"cell": {"a": 8.384, "b": 8.391, "c": 6.968, "beta": 125.8}, "sites": [["Cu", "4b", 0, 0.225, 0], ["Mg", "2a", 0.4545, 0, 0.4455], ["Si", "2a", 0.0048, 0, 0.4664], ["Te", "2a", 0.6314, 0, 0.2041], ["Te", "4b", 0.1253, 0.2365, 0.7413], ["S", "2a", 0.0916, 0, 0.2256]], "relaxed_in": "r²SCAN+rVV10", "starting_structure": "a calculated one from the Open Quantum Materials Database", "slab": {"atoms": 32, "thickness_A": 20.9, "surface_cell": {"a": 5.93, "b": 7.04, "gamma": 114.2}}}, "values": {"mean_surface_energy_J_per_m2": 0.6, "ionisation_energy_eV": [5.48, 5.3], "electron_affinity_eV": [4.3, 4.12], "ionisation_energy_hse06_eV": [6.0, 5.66], "electron_affinity_hse06_eV": [4.28, 3.93], "empty_surface_states_below_conduction_bottom_eV": 0.29, "mean_tensile_surface_stress_averaged_over_directions_N_per_m": 0.6, "outer_atoms_move_out_from_slab_middle_A": [{"Cu": -0.98}, {"Te": -0.15}]}, "ground_state": {"method": "r²SCAN+rVV10", "program": "dft", "energy_above_hull_meV_per_atom": 87, "magnetic_order": "none"}, "notes_on_the_results": {"notes": ["Relaxing moves Cu atoms by up to 1.2 Å, so the values are of a face that has rearranged, and may no longer end as it was cut.", "Another cut of this face gives 0.57 J/m², as the mean of its two sides."]}, "run_times": {"this_property": ["The learned potential PET-OMat, first guess at the structure, which DFT may not use (8 atoms): 10 s on 4 vCPUs (Intel Xeon).", "The learned potential PET-OMat, screening and relaxations of candidate slabs, 3 runs (at most 128 atoms): from 64 s (1 face) to 3.0 min (13 faces) on 16 vCPUs, summing to 5.2 min.", "r²SCAN+rVV10 single point, 18 runs: from 6 s (24 atoms, 9 k-points, cell with vacuum) to 5.9 min (64 atoms, 40 k-points, cell with vacuum) on 16 vCPUs, summing to 21 min.", "r²SCAN+rVV10 single point, 4 runs: from 16 s (8 atoms, 60 k-points) to 32 s (16 atoms, 40 k-points) on 4 vCPUs (Intel Xeon), summing to 97 s.", "r²SCAN+rVV10 single point, 2 runs: 10 s (8 atoms, 80 k-points) and 15 s (16 atoms, 30 k-points) on 4 vCPUs (AMD EPYC).", "r²SCAN+rVV10 single point (24 atoms, 16 k-points, cell with vacuum): 18 s on 16 vCPUs (AMD EPYC).", "r²SCAN+rVV10 single point (48 atoms, 6 k-points, cell with vacuum): 4 s on one H100 GPU.", "r²SCAN+rVV10 relaxation in a fixed cell (24 atoms, 9 k-points, cell with vacuum, 6 steps): 54 s on 4 vCPUs (AMD EPYC 9R45).", "r²SCAN+rVV10 relaxation in a fixed cell (48 atoms, 6 k-points, cell with vacuum, 6 steps): 6 s on one H100 GPU.", "r²SCAN+rVV10 relaxation in a fixed cell, 6 runs (cell with vacuum): from 19 s (24 atoms, 9 k-points, 8 steps) to 2.2 min (64 atoms, 6 k-points, 6 steps) on 16 vCPUs, summing to 7.5 min.", "r²SCAN+rVV10 single point with band energies, 4 runs (cell with vacuum): from 40 s (32 atoms, 16 k-points, bands at 38 k-points) to 4.4 min (64 atoms, 6 k-points, bands at 17 k-points) on 16 vCPUs, summing to 9.7 min.", "r²SCAN+rVV10 single point with band energies, 2 runs (8 atoms, bands at 1 k-point): 9 s (32 k-points) and 14 s (75 k-points) on 4 vCPUs (Intel Xeon).", "HSE06 single point with band energies (8 atoms, 75 k-points, bands at 5 k-points): 39 s on 16 vCPUs (AMD EPYC).", "HSE06 single point, 4 runs (cell with vacuum): from 45 s (24 atoms, 6 k-points) to 2.7 min (48 atoms, 4 k-points) on 16 vCPUs, summing to 5.5 min.", "Together these used 14 vCPU-hours and 10 s of an H100.", "These runs were for 5 cuts of its faces together."]}}